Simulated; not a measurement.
{"formula": "PrFeSi", "space_group": "P4/nmm", "property": "orbital make-up of the electronic states", "method": {"name": "r²SCAN, with Löwdin's projections of the states", "program": "our DFT code", "known_error": "In our tests on 61 crystals, our DFT code and VASP agreed within 0.05 eV on a centre and 1 point on a share nine times in ten, but another choice of orbitals often changes a share by 10 to 60% of itself, and typically moves a centre by 0.1 eV, or by 0.3 for an early metal's d and 0.7 for a metal's p."}, "notes": ["Our DFT code projects the states on free atoms' orbitals, made orthogonal by Löwdin's method, and our own script averages over energy, so counts and shares are approximate.", "A shell's centre is the mean energy of the middle 80% of its filled states, over all its element's atoms, and its marks are the means around their 10% and 90% points. Its count includes its share of the bonds, so a formally empty shell has one too.", "Energies are from the Fermi level, and states are counted down to −12 eV, or −17 for Pr 5d and Si 3p. A shell may have gaps between its marks, so its centre is a mean and needn't be a level. Weight in a distant band can pull a mark far out, and the centre too.", "Densities of states are of both spins, and are converged to about 5%, except beside narrow peaks and in dips. Those at the Fermi level are averaged over about 0.1 eV, so beside a steep edge they take in its tail.", "The rest of the states lies in shells that aren't named, such as most elements' outer s, or in no orbital, as between the atoms. Most metals' empty p shells aren't projected on, so their neighbours' counts and shares take in part of that weight.", "The d shell of Pr is wide enough to take in part of the neighbours' states, so its weight in the filled states and at the Fermi level can be too high.", "The remaining notes are on the crystal's structure and ground state.", "Pr is calculated as trivalent, with its 4f electrons held in the core, so their moment and levels are left out. Its PAW file is pslibrary's, regenerated with an added f projector that was set by agreement with VASP.", "r²SCAN puts the magnetic metals Cr, Fe and Co too low in energy beside many of their compounds, so one that has been made can seem unstable, most of all where that element is among its competing phases.", "r²SCAN can give a metal moments that are too large, or that the real one lacks, and can choose the wrong order."], "caution": "The crystal's structure or ground state is in some doubt; see the notes after the results.", "structure": {"origin_choice": 2, "cell": {"a": 4.17, "c": 6.925}, "sites": [["Pr", "2c", 0.25, 0.25, 0.3226], ["Fe", "2a", 0.75, 0.25, 0], ["Si", "2c", 0.25, 0.25, 0.8214]], "relaxed_in": "r²SCAN", "starting_structure": "a calculated one from the Materials Project"}, "values": {"filled_shells": {"Pr 5d": {"electrons_per_atom": 2.4, "centre_eV": -2.09, "lower_mark_eV": -6.2, "upper_mark_eV": -0.3}, "Fe 3d": {"electrons_per_atom": 6.8, "centre_eV": -2.55, "lower_mark_eV": -4.2, "upper_mark_eV": -0.7}, "Si 3p": {"electrons_per_atom": 3.1, "centre_eV": -2.86, "lower_mark_eV": -4.6, "upper_mark_eV": -1.1}}, "states_at_the_fermi_level_per_eV_per_atom": 0.68, "mean_states_per_eV_per_atom_in_ranges_from_the_fermi_level": {"−1.5 to 0 eV": 0.81, "−0.3 to 0 eV": 0.63, "0 to 0.3 eV": 0.95, "0 to 1.5 eV": 0.81}, "shares_at_the_fermi_level_percent": {"Pr 5d": 45, "Fe 3d": 40, "Si 3p": 6, "the rest": 9}, "states_at_the_fermi_level_per_eV_per_atom_of_its_element": {"Pr 5d": 0.92, "Fe 3d": 0.82, "Si 3p": 0.12}}, "ground_state": {"method": "r²SCAN", "program": "our DFT code", "energy_above_hull_meV_per_atom": 70, "magnetic_order_without_4f_moments": "antiferromagnetic"}, "notes_on_the_results": {"notes": ["Within 1.5 eV of the Fermi level the density of states, per eV and atom and averaged over about 0.1 eV, is highest (1.47) at −1.05 eV. It stays above half of that from −1.33 to −0.78 eV. Within 1.5 eV of the Fermi level it is lowest (0.55) at −0.55 eV.", "The remaining notes are on the crystal's structure and ground state.", "In its magnetic order, a distortion strains the crystal by up to 0.7%, which is averaged out in the structure that is given."]}, "run_times": {"this_property": ["Our DFT code, r²SCAN single point with density of states (12 atoms, 180 k-points, 1,210-point k-mesh for the density of states, spin-polarised): 76 s on 16 vCPUs (AMD EPYC)."]}}